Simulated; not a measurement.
{"formula": "Na2Pb3Cl8", "space_group": "C2/m", "property": "electric field gradients and quadrupole couplings", "method": {"name": "r²SCAN+rVV10", "program": "dft", "known_error": "In our tests on 74 crystals, 83 quadrupole couplings of various elements lay typically 10% from the measured ones, and within 25% four times in five, though small ones can be far off."}, "notes": ["The gradients are for atoms at rest. Vzz is the tensor's principal value of largest size. A coupling is the size of eQVzz/h, for the isotope's tabulated quadrupole moment Q (Stone, IAEA, INDC(NDS)-0833, 2021). A site's number counts its element's sites in the structure's order.", "Spin–orbit coupling is left out, which can move the gradients at and beside Pb. In our tests it moved some heavy elements' by next to nothing, and Bi's in Bi₂Se₃ by over half.", "We haven't compared a gradient at Pb1 and Pb2 with measurement, so the known error doesn't cover it.", "The remaining notes are on the crystal's structure and ground state.", "Without spin–orbit coupling, the gap in r²SCAN+rVV10 of a halide of Tl or Pb is typically about 10% too narrow.", "With spin–orbit coupling a gap in r²SCAN+rVV10 is usually too narrow, so it needn't be nearer the real one than the gap without."], "caution": "Some of these results are doubtful; see the notes after them.", "structure": {"cell": {"a": 12.776, "b": 8.362, "c": 7.131, "beta": 91.79}, "sites": [["Na", "4i", 0.2843, 0, 0.9933], ["Pb", "2a", 0, 0, 0], ["Pb", "4h", 0, 0.2524, 0.5], ["Cl", "4i", 0.1357, 0, 0.3271], ["Cl", "4i", 0.3875, 0, 0.664], ["Cl", "8j", 0.136, 0.231, 0.8343]], "relaxed_in": "r²SCAN+rVV10", "starting_structure": "a calculated one from the Alexandria database"}, "values": {"sites": {"Na": {"Vzz_1e21_V_per_m2": 0.48, "asymmetry": 0.61, "isotope": "23Na", "quadrupole_coupling_size_MHz": 1.21, "highest_NQR_line_MHz": 0.641}, "Pb1": {"Vzz_1e21_V_per_m2": 4.21, "asymmetry": 0.54}, "Pb2": {"Vzz_1e21_V_per_m2": -5.23, "asymmetry": 0.95}, "Cl1": {"Vzz_1e21_V_per_m2": -1.29, "asymmetry": 0.45, "Vzz_axis": "along b", "isotope": "35Cl", "quadrupole_coupling_size_MHz": 2.55, "highest_NQR_line_MHz": 1.32}, "Cl2": {"Vzz_1e21_V_per_m2": -6.98, "asymmetry": 0.05, "Vzz_axis": "at 76° to its shortest bond (to Na)", "isotope": "35Cl", "quadrupole_coupling_size_MHz": 13.8, "highest_NQR_line_MHz": 6.9}, "Cl3": {"Vzz_1e21_V_per_m2": -5.06, "asymmetry": 0.09, "Vzz_axis": "at 58° to its shortest bond (to Na)", "isotope": "35Cl", "quadrupole_coupling_size_MHz": 9.99, "highest_NQR_line_MHz": 5.0}}}, "ground_state": {"method": "r²SCAN+rVV10", "program": "dft", "energy_above_hull_meV_per_atom": 86, "magnetic_order": "none"}, "notes_on_the_results": {"notes": ["By Löwdin's projections, Cl1's p orbital along the axis of Vzz holds 1.84 electrons, and the two across it 1.82 each on average; Cl2's p orbital along the axis of Vzz holds 1.94 electrons, and the two across it 1.79 each on average; Cl3's p orbital along the axis of Vzz holds 1.93 electrons, and the two across it 1.82 each on average. These counts move charge from anions to cations, so they compare only between sites with like neighbours, and to about 0.03 electron. In our tests an imbalance of under 0.2 electron followed the gradient poorly.", "Where the asymmetry is near 1, Vzz's sign and axis say little.", "The remaining notes are on the crystal's structure and ground state.", "The crystal's relaxation moved far from the starting structure."]}, "run_times": {"this_property": ["r²SCAN+rVV10 single point with electric field gradients (13 atoms, 135 k-points): 17 s on 16 vCPUs (Intel Xeon).", "r²SCAN+rVV10 single point (13 atoms, 135 k-points): 16 s on 16 vCPUs (Intel Xeon).", "Together these used 8.8 vCPU-minutes."]}}